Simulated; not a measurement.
{"material": "amorphous SiO₂/largely crystalline HfO₂ with an oxide layer of 75% U and 25% B", "family": "dipole layers between amorphous silica and largely crystalline hafnia", "design": {"dopant": "U", "codopant": "B", "share": 25}, "added_cations_1e14_per_cm2": {"B": 1.81, "U": 5.44}, "method": "Learned potentials made this structure. NEP89 quenched the two films, and PET-MAD relaxed them, and then, with every mass set to 25 u, melted the middle of the stack at 5000 K, held it at 3200 K for 4.5 ps, cooled it to 1400 K in 9 ps and then to 100 K, and relaxed it. r²SCAN at 500 eV (PAW, Γ point, dipole correction) then relaxed it for up to 12 steps, towards 0.12 eV/Å. Atoms tagged 0 stayed where the potentials put them, and those tagged 2 moved as one body. The undoped stacks' and crystalline oxides' values were calculated beforehand in the DFT code, with the same PAW files. A threshold shift is the vacuum step of a blank, which is the same stack with a layer of HfO₂, less this stack's.", "check_against_measurements": "This method missed its check: for six elements, differences between mean shifts were 0.32 V off, where 0.25 was allowed and predicting no change gives 0.44. That supports a large change's direction, and not its size. The other quantities are unchecked. No measured shift was compared for B. No measured shift was compared for U.", "limits": "There is no silicon channel, gate metal or fixed charge, and the layer was put at the interface by hand. The potentials have no explicit long-range electrostatics. PET-MAD's energies favour large dipoles more than r²SCAN's do, so it probably exaggerates differences between layers. The slab's free faces can set its gap. The melt's height is fixed by an assumed volume for each oxide, which the added thickness mostly repeats.", "note": "This is one small glass. Its step scatters from glass to glass by 0.6 to 1.2 V, depending on the layer, so only the mean of many is a prediction. A state's shares are as the DFT code divides it among the atoms, and another division would give other shares.", "zero_of_the_shifts": "The blank only adds HfO₂ to HfO₂, which should shift nothing, yet its vacuum step lies 0.26 ± 0.05 V from that of the stack with no layer, for an unknown cause. So the zero of these shifts is unsure by about that much, and those from the blank were mostly more negative than the measured ones.", "threshold_shift_of_all_cells_V": {"mean": -0.336, "standard_error": 0.064, "cells": 117, "mean_from_the_stack_with_no_layer": -0.076}, "r2SCAN": {"vacuum_step_hafnia_less_silica_eV": -0.311, "slab_gap_eV": 1.413, "highest_filled_state_shares": {"Si": 0.0, "O": 0.95, "Hf": 0.05, "U": 0.0, "B": 0.0}, "lowest_empty_state_shares": {"Si": 0.0, "O": 0.11, "Hf": 0.0, "U": 0.88, "B": 0.0}, "threshold_shift_V": -1.082, "largest_force_left_eV_per_angstrom": 0.339, "dopants": {"B": {"effective_coordination_number": 3.45, "oxygen_bond_angstrom": 1.415, "share_of_its_oxygens_on_Si": 0.0, "share_of_its_oxygens_on_Hf": 0.83}, "U": {"effective_coordination_number": 4.09, "oxygen_bond_angstrom": 1.986, "share_of_its_oxygens_on_Si": 0.0, "share_of_its_oxygens_on_Hf": 0.57}}, "Si_O_Si_bridges": 48, "oxygens_on_one_Si": 0, "O_O_bonds": 0}, "structure_from_the_learned_potentials": {"cell_angstrom": [10.5, 10.5, 30.0], "elements": "Si O O O O O O O O O Si Si O Si O O O O O Si O O Si Si Si O O Si O O O O O Si Si Si Si O O O Si O Si O O Si O Si O O O O O O O Si Si O O Si O Si Si O O Si O O O O O Si Hf Hf O Hf Hf O O O Hf O Hf O O O O O O O O O O O Hf Hf O O O O O O O O O O O Hf O O O Hf O Hf Hf O Hf O O Hf O Hf Hf O O Hf O O Hf O O Hf Hf O Hf O O O Hf O Hf O O Hf O O O O O O U U O O O O O O B B O O U O O U O O O O U U O", "tags": "01001000000011111010000110011010001111010101011010101011001001100001111011121212221222222221112211222112122112121211121212221112211121211112122111111111111111111111111111111", "positions_angstrom": [[1.001, 0.464, 6.175], [0.77, 9.307, 9.946], [0.733, 9.462, 5.548], [10.414, 1.648, 5.833], [2.682, 9.001, 11.808], [9.079, 9.995, 8.512], [3.467, 5.588, 7.387], [7.79, 6.24, 5.187], [2.524, 7.428, 5.562], [0.857, 7.606, 7.5], [3.625, 1.691, 6.638], [9.263, 5.832, 5.769], [9.036, 1.75, 12.276], [4.155, 9.547, 11.516], [6.252, 1.992, 12.196], [7.626, 4.068, 12.106], [7.276, 6.627, 11.549], [1.061, 4.887, 7.736], [0.477, 10.492, 12.243], [0.24, 6.236, 8.129], [2.949, 3.075, 7.125], [9.174, 3.035, 7.866], [0.988, 7.881, 5.897], [8.137, 5.306, 11.216], [2.295, 3.736, 11.183], [4.939, 6.402, 5.238], [7.831, 2.153, 5.809], [0.03, 1.442, 11.574], [0.322, 6.407, 9.711], [4.55, 7.909, 7.319], [4.858, 1.848, 10.024], [6.599, 3.22, 7.866], [0.977, 0.293, 7.78], [2.572, 4.368, 7.999], [7.679, 2.524, 11.679], [0.047, 10.43, 9.033], [0.502, 6.206, 11.307], [7.399, 8.997, 10.35], [10.41, 6.859, 5.177], [5.262, 8.423, 11.911], [3.802, 6.824, 6.354], [7.803, 2.336, 10.075], [9.294, 2.764, 6.243], [8.055, 4.826, 9.637], [5.089, 1.95, 5.971], [6.4, 7.821, 10.911], [2.628, 3.937, 9.584], [7.906, 3.385, 8.844], [1.119, 2.654, 11.637], [3.947, 0.714, 7.872], [4.2, 0.51, 12.235], [9.305, 6.053, 7.394], [10.347, 1.218, 9.99], [6.349, 5.993, 7.349], [3.206, 8.285, 17.224], [4.723, 1.935, 11.64], [7.565, 9.588, 8.842], [6.233, 4.165, 5.412], [0.552, 7.68, 11.992], [6.339, 5.727, 5.742], [6.504, 0.295, 8.617], [4.965, 0.54, 9.081], [1.108, 9.13, 11.525], [2.498, 0.951, 5.727], [7.126, 8.416, 7.824], [6.422, 2.822, 6.279], [9.533, 4.225, 5.517], [9.64, 5.501, 11.762], [5.649, 7.158, 9.627], [4.843, 7.204, 15.187], [4.415, 9.778, 9.928], [5.906, 7.376, 8.054], [1.884, 3.365, 20.467], [0.169, 0.231, 19.633], [9.323, 8.582, 15.118], [9.002, 7.094, 24.394], [5.483, 8.254, 20.692], [1.998, 8.348, 22.81], [3.745, 9.521, 21.097], [2.002, 0.373, 23.005], [3.751, 9.76, 23.294], [5.501, 8.348, 22.812], [5.159, 1.138, 16.087], [0.254, 5.944, 24.818], [3.751, 3.137, 24.765], [9.001, 5.621, 23.008], [0.251, 8.384, 24.767], [5.5, 3.097, 22.809], [7.247, 3.136, 24.764], [7.25, 8.386, 24.77], [3.752, 0.697, 24.818], [8.911, 10.249, 18.777], [2.311, 1.509, 20.051], [3.426, 0.632, 17.391], [3.751, 4.509, 23.294], [0.251, 9.759, 23.296], [1.45, 0.518, 15.252], [4.517, 9.779, 15.611], [0.252, 3.136, 24.763], [7.25, 0.697, 24.823], [2.002, 3.099, 22.809], [6.96, 9.618, 21.019], [0.28, 4.397, 21.198], [3.752, 5.946, 24.821], [3.655, 7.069, 20.444], [9.0, 8.348, 22.812], [5.503, 0.372, 23.004], [3.014, 6.444, 15.827], [6.615, 1.126, 14.703], [5.5, 5.623, 23.005], [1.758, 5.215, 11.66], [7.251, 9.759, 23.298], [7.134, 9.305, 16.274], [2.003, 7.093, 24.392], [5.75, 3.034, 20.701], [0.458, 8.0, 17.239], [7.052, 0.321, 19.314], [9.0, 0.372, 23.009], [0.948, 6.74, 19.975], [5.502, 1.844, 24.392], [8.986, 7.514, 18.735], [9.001, 1.844, 24.394], [5.501, 7.094, 24.394], [7.25, 5.947, 24.818], [6.281, 1.176, 17.661], [3.619, 0.228, 19.348], [3.053, 4.714, 14.92], [0.252, 0.696, 24.819], [2.002, 1.846, 24.392], [5.409, 9.281, 18.812], [3.864, 4.122, 21.066], [1.952, 8.221, 20.708], [7.25, 4.51, 23.294], [0.372, 9.546, 21.201], [0.252, 4.509, 23.293], [1.876, 9.55, 19.13], [7.46, 9.371, 13.045], [0.592, 1.024, 17.7], [0.073, 6.003, 18.416], [2.004, 5.624, 23.002], [9.015, 3.447, 20.713], [3.747, 8.387, 24.764], [9.0, 3.098, 22.81], [4.462, 5.562, 19.337], [5.153, 1.239, 20.127], [10.297, 3.348, 15.004], [0.702, 3.903, 18.42], [4.058, 2.59, 15.33], [9.152, 0.734, 15.661], [9.286, 5.79, 16.759], [2.246, 9.637, 16.226], [7.616, 4.659, 17.535], [6.615, 4.254, 16.1], [6.102, 6.651, 19.797], [5.83, 4.046, 18.969], [10.383, 2.01, 20.399], [3.668, 3.163, 11.892], [7.24, 4.307, 21.28], [3.155, 3.537, 15.585], [1.967, 4.258, 17.759], [2.916, 4.196, 18.827], [7.004, 6.912, 17.109], [8.122, 10.356, 14.376], [7.594, 2.019, 20.241], [1.755, 5.621, 17.239], [8.983, 8.144, 16.97], [2.233, 3.307, 16.659], [8.779, 2.909, 17.394], [2.068, 8.013, 14.977], [8.82, 4.884, 19.174], [0.068, 2.341, 16.449], [5.457, 8.145, 16.777], [4.385, 6.195, 17.454]]}, "structure_after_r2SCAN": {"cell_angstrom": [10.5, 10.5, 30.0], "elements": "Si O O O O O O O O O Si Si O Si O O O O O Si O O Si Si Si O O Si O O O O O Si Si Si Si O O O Si O Si O O Si O Si O O O O O O O Si Si O O Si O Si Si O O Si O O O O O Si Hf Hf O Hf Hf O O O Hf O Hf O O O O O O O O O O O Hf Hf O O O O O O O O O O O Hf O O O Hf O Hf Hf O Hf O O Hf O Hf Hf O O Hf O O Hf O O Hf Hf O Hf O O O Hf O Hf O O Hf O O O O O O U U O O O O O O B B O O U O O U O O O O U U O", "tags": "01001000000011111010000110011010001111010101011010101011001001100001111011121212221222222221112211222112122112121211121212221112211121211112122111111111111111111111111111111", "positions_angstrom": [[1.001, 0.464, 6.175], [0.772, 9.305, 9.934], [0.733, 9.462, 5.548], [10.414, 1.648, 5.833], [2.721, 8.985, 11.756], [9.079, 9.995, 8.512], [3.467, 5.588, 7.387], [7.79, 6.24, 5.187], [2.524, 7.428, 5.562], [0.857, 7.606, 7.5], [3.625, 1.691, 6.638], [9.263, 5.832, 5.769], [9.166, 1.811, 12.197], [4.199, 9.561, 11.528], [6.296, 1.938, 12.208], [7.643, 4.053, 12.116], [7.309, 6.629, 11.55], [1.061, 4.887, 7.736], [0.544, 10.536, 12.2], [0.24, 6.236, 8.129], [2.949, 3.075, 7.125], [9.174, 3.035, 7.866], [0.988, 7.881, 5.897], [8.154, 5.294, 11.228], [2.381, 3.781, 11.174], [4.939, 6.402, 5.238], [7.831, 2.153, 5.809], [0.129, 1.497, 11.481], [0.321, 6.419, 9.709], [4.55, 7.909, 7.319], [4.869, 1.856, 10.027], [6.599, 3.22, 7.866], [0.977, 0.293, 7.78], [2.572, 4.368, 7.999], [7.715, 2.507, 11.698], [0.048, 10.419, 9.017], [0.52, 6.208, 11.304], [7.434, 9.01, 10.362], [10.41, 6.859, 5.177], [5.348, 8.481, 11.944], [3.802, 6.824, 6.354], [7.809, 2.337, 10.082], [9.294, 2.764, 6.243], [8.063, 4.822, 9.644], [5.089, 1.95, 5.971], [6.441, 7.832, 10.922], [2.696, 3.966, 9.576], [7.906, 3.385, 8.844], [1.222, 2.673, 11.572], [3.947, 0.714, 7.872], [4.2, 0.53, 12.225], [9.305, 6.053, 7.394], [10.404, 1.244, 9.923], [6.349, 5.993, 7.349], [4.548, 8.777, 17.28], [4.768, 1.944, 11.648], [7.565, 9.588, 8.842], [6.233, 4.165, 5.412], [0.569, 7.691, 11.983], [6.339, 5.727, 5.742], [6.504, 0.295, 8.617], [4.969, 0.548, 9.085], [1.15, 9.123, 11.497], [2.498, 0.951, 5.727], [7.126, 8.416, 7.824], [6.422, 2.822, 6.279], [9.533, 4.225, 5.517], [9.667, 5.481, 11.753], [5.672, 7.178, 9.638], [6.203, 7.777, 15.223], [4.448, 9.779, 9.936], [5.906, 7.376, 8.054], [3.278, 3.944, 20.424], [1.578, 0.81, 19.551], [10.583, 9.11, 15.194], [10.414, 7.701, 24.331], [6.874, 8.88, 20.626], [3.41, 8.956, 22.747], [5.149, 10.132, 21.031], [3.414, 0.981, 22.941], [5.163, 10.368, 23.23], [6.913, 8.956, 22.749], [6.46, 1.707, 16.082], [1.666, 6.552, 24.754], [5.163, 3.745, 24.702], [10.413, 6.229, 22.945], [1.663, 8.991, 24.703], [6.912, 3.705, 22.745], [8.659, 3.744, 24.701], [8.662, 8.994, 24.706], [5.164, 1.304, 24.755], [10.284, 10.776, 18.719], [3.64, 2.097, 19.943], [4.751, 1.237, 17.359], [5.163, 5.116, 23.23], [1.663, 10.366, 23.233], [2.882, 1.047, 15.198], [5.836, 10.282, 15.7], [1.664, 3.743, 24.7], [8.662, 1.304, 24.76], [3.414, 3.706, 22.745], [8.35, 10.238, 20.923], [1.666, 5.011, 21.08], [5.164, 6.554, 24.758], [5.089, 7.639, 20.502], [10.412, 8.956, 22.749], [6.915, 0.98, 22.941], [4.337, 6.99, 15.835], [7.794, 1.555, 14.6], [6.912, 6.23, 22.942], [1.801, 5.244, 11.636], [8.663, 10.366, 23.235], [8.469, 9.935, 16.476], [3.415, 7.701, 24.329], [7.159, 3.649, 20.648], [1.833, 8.778, 17.232], [8.43, 0.926, 19.211], [10.412, 0.98, 22.946], [2.453, 7.334, 19.843], [6.914, 2.451, 24.329], [10.414, 7.976, 18.814], [10.413, 2.452, 24.33], [6.913, 7.701, 24.331], [8.662, 6.555, 24.755], [7.636, 1.878, 17.602], [5.025, 0.855, 19.318], [4.428, 5.29, 14.884], [1.664, 1.304, 24.756], [3.414, 2.453, 24.328], [6.736, 9.956, 18.775], [5.271, 4.718, 20.994], [3.375, 8.82, 20.65], [8.662, 5.117, 23.23], [1.786, 10.13, 21.111], [1.664, 5.117, 23.23], [3.308, 10.146, 19.056], [8.259, 9.5, 13.447], [1.834, 1.46, 17.511], [1.426, 6.396, 18.49], [3.416, 6.231, 22.939], [10.408, 3.984, 20.689], [5.159, 8.995, 24.7], [10.412, 3.705, 22.747], [5.804, 6.153, 19.303], [6.544, 1.862, 20.094], [11.918, 3.889, 14.799], [2.078, 4.353, 18.383], [5.414, 3.154, 15.245], [10.529, 1.389, 15.047], [10.71, 6.412, 16.785], [3.57, 10.167, 16.313], [8.971, 5.196, 17.408], [7.968, 4.811, 15.988], [7.424, 7.393, 19.47], [7.22, 4.697, 18.923], [11.751, 2.534, 20.408], [3.746, 3.208, 11.897], [8.653, 4.913, 21.212], [4.522, 4.104, 15.531], [3.309, 4.768, 17.7], [4.276, 4.792, 18.762], [8.422, 7.419, 16.93], [9.271, 10.703, 14.308], [8.979, 2.634, 20.1], [3.035, 6.138, 17.177], [10.354, 8.702, 17.076], [3.612, 3.842, 16.602], [10.204, 3.518, 16.985], [3.444, 8.617, 14.988], [10.168, 5.304, 19.05], [1.483, 2.784, 16.188], [6.814, 8.669, 16.819], [5.706, 6.688, 17.39]]}, "run_times": ["melt and quench of 2 cells with the learned potential PET-MAD, 64 runs (173 atoms): 2,401 to 6,276 s each on 4 vCPUs (AMD EPYC, Intel Xeon).", "r²SCAN relaxation, 126 runs (173 atoms): 574 to 7,458 s each on 16 vCPUs (AMD EPYC, Intel Xeon).", "HSE06 single point, 4 runs (173 atoms): 693 to 2,666 s each on 16 vCPUs (AMD EPYC, Intel Xeon)."]}